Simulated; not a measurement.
{"formula": "MnSc3Hf3N8", "space_group": "R-3m", "property": "magnetic ground state among collinear orders", "method": {"name": "r²SCAN", "program": "dft", "known_error": "On metals of V to Ni other than oxides and halides in our tests, it told rightly whether a magnet has a net moment or is an antiferromagnet in 82 of 96, made strong magnets' net moments 14% too large on average, and gave moments to 13 of 22 that have no magnetic order. Its competing phases and elements may have used any of our builds. Put on one zero, their energies agreed within 0.13 meV per atom in nine of ten, but about one magnetic run in fifty ended in another state."}, "notes": ["The moments are spins alone, and a site's is that within a sphere whose radius is about 0.4 of its atom's shortest bond.", "The values with spin–orbit coupling rest on a further run, with no atom moved and the spins started along c. All the others leave it out.", "Plain r²SCAN's moments in the antiferromagnetic metals that we tested were about right where the measured ones are large, but 1 to 2 μB too high where those are about 2 μB or less. Plain r²SCAN also gives moments, small or large, to many metals that have no magnetic order."], "caution": "Some of these results are doubtful; see the notes after them.", "structure": {"cell": {"a": 6.271, "c": 15.449}, "sites": [["Mn", "3a", 0, 0, 0], ["Sc", "9d", 0.5, 0, 0.5], ["Hf", "9e", 0.5, 0, 0], ["N", "6c", 0, 0, 0.2513], ["N", "18h", 0.1565, 0.8435, 0.0758]], "relaxed_in": "r²SCAN", "starting_structure": "a calculated one from the Alexandria database"}, "values": {"magnetic_order": "antiferromagnetic", "kind_of_order_is_decided_in_this_method": false, "net_moment_μB_per_formula_unit": 0.0, "site_moments_μB": {"Mn": [2.65, -2.65]}, "with_spin_orbit": {"sizes_of_spin_moments_μB": {"Mn": 2.65}}, "without_it_on_the_same_k_points": {"sizes_of_spin_moments_μB": {"Mn": 2.65}}, "list_of_orders": [{"order": "parallel spins", "energy_meV_per_magnetic_atom": 0}, {"order": "the ground state's order (spins opposed in 2/3 of the Mn–Mn pairs at 6.27 Å and 1/3 at 6.30 Å)", "energy_meV_per_magnetic_atom": 1.0}, {"order": "spins opposed in none of the Mn–Mn pairs at 6.27 Å and all at 6.30 Å", "energy_meV_per_magnetic_atom": 1.4}, {"order": "spins opposed in 2/3 of the Mn–Mn pairs at 6.27 Å and 2/3 at 6.30 Å", "energy_meV_per_magnetic_atom": 2.9}]}, "ground_state": {"method": "r²SCAN", "program": "dft", "energy_above_hull_meV_per_atom": 49}, "notes_on_the_results": {"notes": ["By their coarse meshes of k-points, the list's energies can be several meV off.", "The magnetic order is undecided, since the lowest states are too close to rank with confidence. One of them has a net moment of 2.9 μB per formula unit, and the values are for another. Spins are opposed in 2/3 of the Mn–Mn pairs at 6.27 Å and in 1/3 at 6.30 Å. The spins form alternating (101) layers, 5.1 Å apart. With its spins parallel, the net moment is 2.86 μB per formula unit, which counts the spin outside the spheres too.", "This is the lowest state found from nine collinear starts. The list's distances and energies, per Mn, are from rougher runs with fewer k-points, on the structure relaxed from parallel spins. With the full k-points, and relaxed only where that promised a gain, this state lies 3.5 meV per Mn below parallel spins. Relaxing this order promised next to no gain, so its structure is the one to which the parallel start relaxed. The list leaves out the state without moments, which lies at +2092."]}}